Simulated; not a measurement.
{"formula": "Mo2Al8Si", "space_group": "C2/m", "property": "optical response and colour of a metal", "method": {"name": "r²SCAN", "program": "dft", "known_error": "In our tests on 21 metals, its reflectance near 633 nm missed the measured one by 4 percentage points in the median, but by 19 to 28 in copper, TiN and AuAl₂, and in an earlier test by 38 in VN."}, "notes": ["The spectrum is that of independent particles, without local fields or spin–orbit coupling. The free electrons' damping isn't calculated, but taken as 0.1 eV. The transitions between bands are smeared by 0.1 eV, and their lifetimes, which would smooth peaks and dips, are left out.", "A reflectance is a flat surface's at normal incidence, and the colour is that of its mirror reflection in daylight. They and ε are means over polarisations. The film is free-standing and has that mean ε, and the sunlight is AM1.5G. The sphere is far smaller than the wavelength, and a value for a range is a mean over photon energy.", "The lowest plasmon is taken as the first energy at which ε₁ rises through zero with an ε₂ under 2, or under 5 if that zero is sharp. The strongest peak of energy loss can lie far higher. Over 8 eV ε₁ often grazes zero, so the plasmon can be many eV wide, and another zero could have counted. Its energy hasn't been tested against measurement."], "values": {"unscreened_plasma_energy_of_free_electrons_eV": 3.06, "least_unscreened_plasma_energy_over_polarisations_eV": 2.63, "polarisation_of_plasmon_and_onset": "in the direction in which the crystal conducts best", "lowest_plasmon_eV": 17.97, "interband_onset_eV": null, "reflectance_percent": {"450 nm": 53, "550 nm": 51, "633 nm": 50, "650 nm": 49}, "permittivity_at_633_nm": {"ε1": 15, "ε2": 21}, "interband_ε2": {"0.5 eV": 55, "0.75 eV": 27, "1 eV": 19, "1.25 eV": 21, "1.5 eV": 19, "2 eV": 21, "3 eV": 25, "5 eV": 15}, "colour_CIELAB": {"L*": 77, "a*": -1, "b*": -2, "C*": 2}, "sunlight_absorbed_by_an_opaque_piece_percent": 48, "daylight_through_a_10_nm_film_percent": 18, "width_of_hyperbolic_range_eV": 0.0, "absorption_of_a_small_sphere_in_water_um2_per_um3": {"400 to 700 nm": 7.7, "700 to 1350 nm": 4.1}, "mean_interband_ε2_from_800_to_2500_nm": 25}, "structure": {"cell": {"a": 6.704, "b": 8.086, "c": 6.752, "beta": 106.41}, "sites": [["Mo", "4i", 0.361, 0, 0.6651], ["Al", "4g", 0, 0.3046, 0], ["Al", "4i", 0.1775, 0, 0.9609], ["Al", "8j", 0.1951, 0.3061, 0.6678], ["Si", "2c", 0, 0, 0.5]], "relaxed_in": "r²SCAN", "starting_structure": "a calculated one from the Alexandria database"}, "ground_state": {"method": "r²SCAN", "program": "dft", "energy_above_hull_meV_per_atom": 109, "magnetic_order": "none"}, "notes_on_the_results": {"notes": ["The free electrons' plasma energy is 3.06 eV (3.6 at 30° from a, 2.8 along b and 2.6 at 14° from c). The plasmon is given for light polarised in the direction in which the crystal conducts best. That polarisation's ε₁ first rises through zero at 0.95 eV, but with an ε₂ of 26 that is too damped to count as a plasmon. The lowest zero that is sharp, or has little loss, is the plasmon at 17.97 eV.", "Up to 8 eV, the mean ε₂ of the transitions between bands has a local peak of 25 at 3.0 eV. For light polarised in the direction in which the crystal conducts best, the ε₂ of the transitions between bands is already over 1 at 0.3 eV, the lowest energy that is looked at, so no onset is given. A clear window, in which it stays under 1 just above the plasmon, is looked for only where the plasmon lies under 5 eV.", "At 633 nm, depending on the polarisation, the reflectance runs from 46 to 51%, a contrast of 5 points.", "The absorption of a small sphere of it in water has no strong, clear peak between 0.5 and 5 eV, but rises to 34 μm² per μm³ by 5 eV. The sphere's plasmon needs ε₁ near −3.5 and a small ε₂.", "From 3.03 eV to 4.26 eV, ε₁ is negative for one polarisation and positive for another, and that is the widest of several such stretches. But to count as hyperbolic it has to be larger in size than ε₂ in both, and no such range is 0.05 eV wide. Within that stretch it comes nearest at 3.52 eV, where ε is −3.9 + 21i at 40° from a and 6.5 + 23i at 24° from c."]}, "run_times": {"this_property": ["r²SCAN single point with independent-particle optics (11 atoms, 384 k-points, 92 bands, k·p interpolation between the k-points): 26 s on 16 vCPUs (AMD EPYC)."]}}